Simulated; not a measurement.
{"formula": "Sc3AgAl3Sn2", "space_group": "P-62m", "property": "electric field gradients and quadrupole couplings", "method": {"name": "r²SCAN", "program": "dft", "known_error": "In our tests on 74 crystals, 83 quadrupole couplings of various elements lay typically 10% from the measured ones, and within 25% four times in five, though small ones can be far off."}, "notes": ["The gradients are for atoms at rest. Vzz is the tensor's principal value of largest size. A coupling is the size of eQVzz/h, for the isotope's tabulated quadrupole moment Q (Stone, IAEA, INDC(NDS)-0833, 2021).", "Spin–orbit coupling is left out, which can move the gradients at and beside Sn. In our tests it moved some heavy elements' by next to nothing, and Bi's in Bi₂Se₃ by over half."], "caution": "Some of these results are doubtful; see the notes after them.", "values": {"sites": {"Sc": {"Vzz_1e21_V_per_m2": 0.54, "asymmetry": 0.17, "isotope": "45Sc", "quadrupole_coupling_size_MHz": 2.85, "highest_NQR_line_MHz": 0.609}, "Ag": {"Vzz_1e21_V_per_m2": -4.29, "asymmetry": 0.0}, "Al": {"Vzz_1e21_V_per_m2": -0.83, "asymmetry": 0.8, "Vzz_axis": "along c", "isotope": "27Al", "quadrupole_coupling_size_MHz": 2.95, "highest_NQR_line_MHz": 0.807}, "Sn": {"Vzz_1e21_V_per_m2": -10.4, "asymmetry": 0.0}}}, "structure": {"cell": {"a": 7.071, "c": 4.179}, "sites": [["Sc", "3f", 0.4015, 0, 0], ["Ag", "1a", 0, 0, 0], ["Al", "3g", 0.7671, 0, 0.5], ["Sn", "2d", "1/3", "2/3", 0.5]], "relaxed_in": "r²SCAN", "starting_structure": "a guess, made by putting other elements into a known structure and scaling its cell"}, "ground_state": {"method": "r²SCAN", "program": "dft", "energy_above_hull_meV_per_atom": 68, "magnetic_order": "none"}, "notes_on_the_results": {"notes": ["By Löwdin's projections, Al's p orbital along the axis of Vzz holds 0.96 electrons, and the two across it 0.77 each on average. These counts move charge from anions to cations, so they compare only between sites with like neighbours, and to about 0.03 electron. In our tests an imbalance of under 0.2 electron followed the gradient poorly.", "At Sc, Ag and Sn, a coarser mesh of k-points may change the gradient by up to a quarter, or by 0.04 × 10²¹ V/m² where it is small."]}, "run_times": {"this_property": ["r²SCAN single point with electric field gradients (9 atoms, 2,880 k-points): 26 s on 16 vCPUs (Intel Xeon).", "r²SCAN single point with electric field gradients (9 atoms, 1,215 k-points): 26 s on 4 vCPUs (AMD EPYC).", "r²SCAN single point (9 atoms, 588 k-points): 20 s on 4 vCPUs (AMD EPYC).", "Together these used 10 vCPU-minutes."]}}